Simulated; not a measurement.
{"formula": "CrVMoO7", "space_group": "P-1", "property": "electronic permittivity and Born charges", "method": {"name": "HSE06 perturbation theory, with the ions held, on the structure from r²SCAN+U (U = 1 eV on Cr, 1 eV on V and 2.7 eV on Mo), in its magnetic order", "program": "dft", "known_error": "In our tests of HSE06 on 15 magnetic insulators, beside four in which it gave no value or didn't finish, the electronic permittivity was typically 6% from the measured one, and no crystal's mean error was much over 10%, except in two compounds of Eu, whose values were 20 and 51% too high."}, "notes": ["The indices and the reflectance, at normal incidence, hold well below the gap and above the vibrations, and the polarisability is by Clausius and Mossotti's relation. A single permittivity is a mean over directions, and the single index and the reflectance follow from the mean electronic permittivity. The principal indices are listed lowest first, and the birefringence is their spread.", "Tensors have x along a and y in the plane of a and b, and a Born tensor is that of the atom at its site's listed position, with a row for each direction of the field. An element's sites are numbered in the structure's order.", "The structure's stability wasn't tested in HSE06.", "The remaining notes are on the crystal's structure and ground state.", "In our tests on oxides, the gap in r²SCAN with a U missed measured ones by 0.5 eV on average, and was about as often too wide as too narrow.", "r²SCAN+U can choose the wrong magnetic order, or give one to a crystal that really has none."], "values": {"electronic_permittivity": 4.02, "refractive_index": 2.0, "principal_refractive_indices": [1.933, 2.012, 2.065], "birefringence": 0.132, "reflectance_below_the_gap": 0.112, "electronic_polarisability_Å3_per_formula_unit": 16.7, "electronic_permittivity_tensor": [[4.11, 0, -0.1], [0, 3.75, 0.08], [-0.1, 0.08, 4.19]], "born_charges_e": [{"site": "Cr", "mean": 4.45, "tensor": [[4.95, -0.12, -0.32], [-0.06, 4.23, -0.26], [-0.1, -0.14, 4.16]]}, {"site": "V", "mean": 4.61, "tensor": [[4.16, 0.06, 0.03], [0.33, 4.48, 0.78], [-0.19, 0.39, 5.19]]}, {"site": "Mo", "mean": 4.67, "tensor": [[4.84, -0.08, 0.02], [-0.36, 3.59, -0.15], [-0.1, 0.04, 5.58]]}, {"site": "O1", "mean": -1.97, "tensor": [[-3.13, -0.6, 1.79], [-0.29, -0.86, 0.3], [1.6, 0.43, -1.9]]}, {"site": "O2", "mean": -2.5, "tensor": [[-2.87, -1.01, -1.34], [-1.18, -2.92, -0.47], [-1.27, -0.34, -1.71]]}, {"site": "O3", "mean": -1.74, "tensor": [[-0.65, 0.11, -0.02], [0.26, -3.75, 0.56], [-0.02, 0.31, -0.82]]}, {"site": "O4", "mean": -1.07, "tensor": [[-0.71, 0.12, -0.07], [0.19, -1.92, 0.2], [-0.07, 0.27, -0.59]]}, {"site": "O5", "mean": -2.5, "tensor": [[-0.53, 0.16, 0.33], [0.12, -0.95, -0.91], [0.18, -0.88, -6.02]]}, {"site": "O6", "mean": -1.93, "tensor": [[-3.03, 0.75, 1.39], [0.68, -0.96, -0.39], [1.71, -0.47, -1.79]]}, {"site": "O7", "mean": -2.03, "tensor": [[-3.03, 0.62, -1.8], [0.32, -0.95, 0.32], [-1.73, 0.4, -2.1]]}]}, "structure": {"cell": {"a": 5.523, "b": 6.608, "c": 7.867, "alpha": 83.85, "beta": 90.49, "gamma": 78.26}, "sites": [["Cr", "2i", 0.1733, 0.3124, 0.0951], ["V", "2i", 0.3112, 0.7605, 0.164], ["Mo", "2i", 0.2874, 0.7898, 0.6091], ["O", "2i", 0.0591, 0.6822, 0.7181], ["O", "2i", 0.108, 0.6235, 0.0745], ["O", "2i", 0.2062, 0.0123, 0.1119], ["O", "2i", 0.2091, 0.0538, 0.5973], ["O", "2i", 0.3366, 0.7034, 0.3926], ["O", "2i", 0.4105, 0.3092, 0.9149], ["O", "2i", 0.437, 0.2911, 0.2649]], "relaxed_in": "r²SCAN+U (U = 1 eV on Cr, 1 eV on V and 2.7 eV on Mo)", "starting_structure": "a measured one from the Crystallography Open Database"}, "ground_state": {"method": "r²SCAN+U", "program": "dft", "energy_above_hull_meV_per_atom": 5, "magnetic_order": "antiferromagnetic"}, "run_times": {"this_property": ["HSE06 single point (40 atoms, 12 k-points, spin-polarised): 93 s on 16 vCPUs (AMD EPYC).", "HSE06 DFPT permittivity and Born charges with their ground state (40 atoms, 12 k-points, spin-polarised): 46 min on 32 vCPUs (AMD EPYC).", "Together these used 25 vCPU-hours."]}}